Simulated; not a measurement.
{"formula": "LaSc5Ru6", "space_group": "Immm", "property": "relaxed structure and formation energy", "method": {"name": "r²SCAN", "program": "dft", "known_error": "On alloys and other crystals with few anions or none in our tests, it missed measured formation enthalpies by 0.05 eV per atom and volumes by 1.5% on average. Its competing phases and elements may have used any of our builds. Put on one zero, their energies agreed within 0.13 meV per atom in nine of ten, but about one magnetic run in fifty ended in another state."}, "notes": ["A learned potential took the relaxation's first steps, and DFT finished it. No distortion of lower symmetry was looked for, except any that an order of spins or orbitals brings, so the crystal may be unstable against one.", "The hull is built from a list of measured and predicted phases of these elements, in the same method. Most of those were relaxed by a learned potential and then loosely by DFT, which in a few left the potential's cell as it was.", "In our tests the cohesive energies of 22 transition metals missed by 0.4 eV per atom on average, and a compound carries its elements' errors in proportion.", "The states at the Fermi level are averaged over about 0.1 eV.", "A label such as Sc1 counts that element's sites, in the structure's order.", "The formation energy is relative to double hcp La, hcp Sc (ferromagnetic in r²SCAN, unlike the real metal; the moments lower that metal by about 40 meV per Sc atom) and hcp Ru.", "Our list of phases has no other structure of this formula, so none was compared."], "structure": {"cell": {"a": 4.574, "b": 6.486, "c": 13.773}, "sites": [["La", "2a", 0, 0, 0], ["Sc", "2d", 0.5, 0, 0.5], ["Sc", "4i", 0, 0, 0.3344], ["Sc", "4j", 0.5, 0, 0.1748], ["Ru", "4h", 0, 0.248, 0.5], ["Ru", "8l", 0, 0.2516, 0.1678]], "relaxed_in": "r²SCAN", "before_relaxation": {"source": "a calculated one from the Alexandria database", "space_group": "Immm", "cell": {"a": 4.607, "b": 6.512, "c": 13.829}, "sites": [["La", "2a", 0, 0, 0], ["Sc", "2d", 0.5, 0, 0.5], ["Sc", "4i", 0, 0, 0.334], ["Sc", "4j", 0.5, 0, 0.1745], ["Ru", "4h", 0, 0.2462, 0.5], ["Ru", "8l", 0, 0.2522, 0.1676]]}}, "values": {"formation_energy_eV_per_atom": -0.472, "energy_above_hull_meV_per_atom": 38, "cohesive_energy_eV_per_atom": 5.63, "band_gap_eV": 0.0, "states_at_fermi_level_per_eV_per_atom": 0.5, "unenhanced_sommerfeld_coefficient_mJ_per_K2_per_mol_of_atoms": 1.18, "density_g_per_cm3": 7.88, "volume_Å3_per_atom": 17.03, "magnetic_order": "none", "dimensions_of_bonding": 3, "is_polar": false, "nearest_neighbours_Å": {"Sc–Ru": 2.7, "La–Ru": 2.81}, "neighbours": {"La": "8 Ru (4 at 2.81 and 4 at 2.83 Å) and 6 Sc (2 at 3.24 and 4 at 3.32 Å)", "Sc1": "8 Ru (4 at 2.80 and 4 at 2.82 Å), 4 Sc at 3.23 Å and 2 La at 3.24 Å", "Sc2": "8 Ru (2 at 2.79, 4 at 2.80 and 2 at 2.82 Å) and 6 Sc (2 at 3.17, 2 at 3.23 and 2 at 3.25 Å)", "Sc3": "8 Ru (2 at 2.70, 4 at 2.81 and 2 at 2.91 Å), 4 Sc (2 at 3.17 and 2 at 3.25 Å) and 2 La at 3.32 Å", "Ru1": "6 Sc (2 at 2.79, 2 at 2.80 and 2 at 2.91 Å), 2 La at 2.81 Å and 6 Ru (1 at 3.22, 4 at 3.25 and 1 at 3.27 Å)", "Ru2": "7 Sc at 2.70 to 2.82 Å, 1 La at 2.83 Å and 6 Ru (3 at 3.22, 2 at 3.25 and 1 at 3.26 Å)"}, "lowest_mixture_of_other_formulas": [{"formula": "ScRu", "space_group": "Pm-3m", "share_of_atoms": 0.75, "formation_energy_eV_per_atom": -0.559, "structure_is_from": "the Materials Project"}, {"formula": "La2Ru", "space_group": "Pnma", "share_of_atoms": 0.125, "formation_energy_eV_per_atom": -0.319, "structure_is_from": "OQMD"}, {"formula": "ScRu2", "space_group": "P6_3/mmc", "share_of_atoms": 0.125, "formation_energy_eV_per_atom": -0.404, "structure_is_from": "the Materials Project"}], "energy_above_that_mixture_meV_per_atom": 38}, "notes_on_the_results": {"notes": ["No lower state came from starting with parallel spins."]}, "run_times": {"relaxation_and_ground_state": ["The learned potential PET-MAD, first guess at the structure, which DFT may not use (12 atoms): 11 s on 4 vCPUs (Intel Xeon).", "r²SCAN single point, 4 runs (12 atoms): from 13 s (160 k-points, light settings) to 29 s (160 k-points, spin-polarised, light settings) on 4 vCPUs, summing to 81 s.", "r²SCAN single point (12 atoms, 480 k-points): 10 s on 16 vCPUs (AMD EPYC).", "r²SCAN relaxation (12 atoms, 192 k-points, 5 steps): 11 s on 16 vCPUs (AMD EPYC).", "r²SCAN single point with band energies (12 atoms, 240 k-points, bands at 193 k-points): 17 s on 16 vCPUs (AMD EPYC).", "Together these used 16 vCPU-minutes."]}}